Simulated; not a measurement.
{"formula": "SrAu2ZnGe", "space_group": "Imm2", "property": "plasma frequency and Fermi velocity", "method": {"name": "r²SCAN", "program": "The DFT code and BoltzTraP2 26.3.1", "known_error": "In our tests on 28 metals, its plasma frequencies missed the measured ones by 13% in the median and were mostly too high, most of all in the magnets Fe and FeSn, at 1.7 and 2.6 times the measured."}, "notes": ["BoltzTraP2 interpolated the bands from 322 irreducible k-points. The sums over the Fermi surface are at 300 K, without spin–orbit coupling. The plasma frequency is Drude's, unscreened. All electrons are taken to have one mean free path λ, which isn't calculated. Correlations that make electrons heavier are left out."], "structure": {"cell": {"a": 4.444, "b": 4.506, "c": 10.737}, "sites": [["Sr", "2a", 0, 0, 0], ["Au", "2a", 0, 0, 0.3932], ["Au", "2b", 0, 0.5, 0.7338], ["Zn", "2b", 0, 0.5, 0.2546], ["Ge", "2a", 0, 0, 0.629]], "relaxed_in": "r²SCAN", "starting_structure": "a calculated one from the Alexandria database"}, "values": {"plasma_frequency_eV": 4.91, "rms_fermi_velocity_1e5_m_per_s": 7.51, "resistivity_times_mean_free_path_1e-16_ohm_m2": 17.0, "lowest_plasma_frequency_eV": 4.2, "highest_plasma_frequency_eV": 5.44, "resistivity_times_mean_free_path_along_best_axis_1e-16_ohm_m2": 15.2, "resistivity_times_mean_free_path_along_worst_axis_1e-16_ohm_m2": 20.7}, "ground_state": {"method": "r²SCAN", "program": "dft", "energy_above_hull_meV_per_atom": 46, "magnetic_order": "none"}, "notes_on_the_results": {"notes": ["The plasma frequency is 5.44 eV along c, 5.02 along b and 4.20 along a, with a root mean square of 4.91. On their own k-mesh, these sums have 0.35 states per eV and atom at the Fermi level.", "The resistivity times λ is 15.2 × 10⁻¹⁶ Ω m² along b, 16.1 along c and 20.7 along a, with a harmonic mean of 17.0."]}, "run_times": {"this_property": ["r²SCAN single point with band energies, 3 runs (5 atoms, 400 k-points): from 21 s (bands at 152 k-points) to 39 s (bands at 320 k-points) on 4 vCPUs (AMD EPYC), summing to 99 s.", "BoltzTraP2, band interpolation and Boltzmann transport, 2 runs (5 atoms, 4 bands): 13 s (322 irreducible k-points) and 15 s (152 irreducible k-points) on 4 vCPUs (AMD EPYC).", "Together these used 8.5 vCPU-minutes."]}}